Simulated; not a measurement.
{"formula": "Sr2TeCl2", "space_group": "P-3m1", "property": "orbital make-up of the electronic states", "method": {"name": "r²SCAN+rVV10, with Löwdin's projections of the states", "program": "our DFT code", "known_error": "In our tests on 61 crystals, our DFT code and VASP agreed within 0.05 eV on a centre and 1 point on a share nine times in ten, but another choice of orbitals often changes a share by 10 to 60% of itself, and typically moves a centre by 0.1 eV, or by 0.3 for an early metal's d and 0.7 for a metal's p."}, "notes": ["Our DFT code projects the states on free atoms' orbitals, made orthogonal by Löwdin's method, and our own script averages over energy, so counts and shares are approximate.", "A shell's centre is the mean energy of the middle 80% of its filled states, over all its element's atoms, and its marks are the means around their 10% and 90% points. Its count includes its share of the bonds, so a formally empty shell has one too.", "Energies are from the valence-band top, and states are counted down to −17 eV. A shell may have gaps between its marks, so its centre is a mean and needn't be a level. Weight in a distant band can pull a mark far out, and the centre too.", "The shares of the highest filled and the lowest empty state are means over any states that are degenerate with them. Those within 0.3 eV can differ, since a flatter band nearby can outweigh that state.", "The rest of the states lies in shells that aren't named, such as most elements' outer s, or in no orbital, as between the atoms. Most metals' empty p shells aren't projected on, so their neighbours' counts and shares take in part of that weight.", "The empty d shell of Sr is projected on for the shares, and not for the counts.", "The d shell of Sr is wide enough to take in part of the neighbours' states, so its weight in the filled states can be too high.", "These states are calculated without spin–orbit coupling, which would split Te 5p.", "The remaining notes are on the crystal's structure and ground state.", "The gap in r²SCAN+rVV10 is typically 20 to 30% too narrow, by our tests.", "With spin–orbit coupling a gap in r²SCAN+rVV10 is usually too narrow, so it needn't be nearer the real one than the gap without."], "structure": {"cell": {"a": 4.778, "c": 7.996}, "sites": [["Sr", "2d", "1/3", "2/3", 0.2406], ["Te", "1a", 0, 0, 0], ["Cl", "2d", "1/3", "2/3", 0.6258]], "relaxed_in": "r²SCAN+rVV10", "starting_structure": "a calculated one from the Alexandria database"}, "values": {"filled_shells": {"Te 5s": {"electrons_per_atom": 1.8, "centre_eV": -9.23, "lower_mark_eV": -9.3, "upper_mark_eV": -9.1}, "Te 5p": {"electrons_per_atom": 5.4, "centre_eV": -0.71, "lower_mark_eV": -1.6, "upper_mark_eV": -0.3}, "Cl 3p": {"electrons_per_atom": 5.8, "centre_eV": -3.43, "lower_mark_eV": -4.1, "upper_mark_eV": -2.8}}, "shares_within_0.3_eV_of_the_valence_band_top_percent": {"Te 5p": 81, "Sr 4d": 14, "Cl 3p": 3, "the rest": 1}, "shares_within_0.3_eV_of_the_conduction_band_bottom_percent": {"Sr 4d": 82, "Cl 3p": 5, "Te 5p": 1, "the rest": 12}, "shares_of_the_highest_filled_state_percent": {"Te 5p": 82, "Sr 4d": 12, "Cl 3p": 5, "the rest": 1}, "shares_of_the_lowest_empty_state_percent": {"Sr 4d": 82, "Cl 3p": 4, "Te 5s": 1, "the rest": 14}}, "ground_state": {"method": "r²SCAN+rVV10", "program": "our DFT code", "energy_above_hull_meV_per_atom": 16, "magnetic_order": "none"}, "run_times": {"this_property": ["Our DFT code, r²SCAN+rVV10 single point with density of states, 2 runs (5 atoms, 144 k-points, 1,372-point k-mesh for the density of states): 8 to 9 s each on 16 vCPUs (Intel Xeon).", "Of these, the runs added for the analysis of the shells (methods run: r²SCAN+rVV10) used 2.1 vCPU-minutes.", "Of these, the runs added for the analysis of the band edges (methods run: r²SCAN+rVV10) used 2.4 vCPU-minutes.", "A calculation may also rest on runs that weren't added for it."]}}